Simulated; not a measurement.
{"material": "amorphous Si₀.₉Lu₀.₁O₁.₉₅ on GaN", "family": "amorphous insulators on GaN and silicon carbide", "design": {"channel": "GaN", "host": "Si", "guest": "Lu", "share": 0.1, "nitrogen": 0}, "what": "band alignment of amorphous Si₀.₉Lu₀.₁O₁.₉₅ on GaN(0001)", "method": "The line-up is the mean of 10 stacks in r²SCAN, and the insulator's edges are the median of 6 vibrating cells in dielectric-dependent PBE0. All were quenched with the learned potential PET-MAD. The channel's edges are HSE06's, with spin–orbit coupling. The code is our DFT code, but for the channel's lattice and spin–orbit shift and the permittivity, which are VASP's. The interfaces are abrupt, with no interlayer. A stack has a gap if r²SCAN gives it over 0.3 eV at its one k-point. The others are averaged in, and the barriers are unsound if they are the majority. The optical permittivity is from r²SCAN in VASP.", "check_against_measurements": {"summary": "Barriers for holes were compared with 18 photoemission values from three groups, mostly of simple oxides on GaN. A change of insulator within one group's values was 0.63 eV off, against 1.03 eV for predicting no change, but among the metal oxides alone it was hardly better than predicting no change. Barriers for electrons failed the same check (1.6 eV off, no better than no change), and oxynitrides, the interface's own dipole and the other properties are unchecked.", "properties": {"barrier for holes": {"bar": "missed, with an error in a change of 0.63 eV, where 0.5 was allowed and predicting no change gives 1.03", "least_change_taken_as_resolved": "0.65 eV"}}, "failed": {"barrier for electrons": "an error in a change of 1.63 eV, against a bar of 0.50 and 1.60 for predicting no change"}}, "known_limit": "Against 12 measured cases on GaN and SiC, ten of this method's conduction edges were within about 0.8 eV, as often high as low. MgO's was about 3 eV too low, and that of an oxide of Al and Ti 1.5 eV too high. So a change in the barrier for electrons between insulators was no better than predicting none.", "caveats": ["By our own rule, a cell is partly crystallised if its cations' strongest Bragg peak is over half a perfect crystal's. Glassy ones have 0.15 to 0.4 of it, and some lie between.", "The hybrid's gaps of these glasses can miss those of real films by about 2 eV either way. Silica's is 9.9 eV against a measured 8.9 (Afanas'ev and Stesmans, 2000), and MgO's barriers on GaN are 2.3 eV for holes and 0.1 for electrons, against a measured 1.2 and 2.8 (Supardan and colleagues, 2019)."], "against_photoemission": "This very pair wasn't compared. In the check's SiO₂ on GaN, the barrier for holes is within 0.1 eV of the median of 2 series of measurements (whose values span 1.2 eV). This design may miss by another amount.", "percent_of_stacks_with_a_gap": 100.0, "channel_gap_ev": 3.154, "values": {"electron_barrier_ev": 3.811, "hole_barrier_ev": 1.942, "insulator_gap_ev": 8.907, "density_g_cm3": 2.754, "optical_permittivity": 2.205}, "standard_errors_of_sampling": {"electron_barrier_ev": 0.184, "hole_barrier_ev": 0.179, "insulator_gap_ev": 0.116, "density_g_cm3": 0.027, "optical_permittivity": 0.013}, "partly_crystallised_but_counted_with_the_rest": {"stacks": "0 of 10", "cells_of_the_glass": "0 of 6"}, "definitions": "The barrier for holes is the channel's valence edge less the insulator's, and that for electrons is the insulator's conduction edge less the channel's. By our own rule, the glass's valence edge passes over one filled level for every 20 anions, which in oxides usually puts it 0.2 to 0.7 eV under the highest, and with nitrogen can put it further. Its conduction edge passes over up to as many empty levels that are spread over fewer than ten atoms.", "run_times": ["r²SCAN and HSE06 on the channel's crystal in our DFT code (4 atoms): 11 s on 16 vCPUs (Intel Xeon).", "melt, quench and vibrations of the glass with PET-MAD, 6 runs (115 atoms): 2,272 to 2,447 s each on 4 vCPUs (AMD EPYC).", "r²SCAN relaxation of the glass in our DFT code, 6 runs (115 atoms): 280 to 426 s each on 16 vCPUs (AMD EPYC, Intel Xeon).", "levels of the glass in our DFT code, once with HSE06 and twice with dielectric-dependent PBE0, 6 runs (115 atoms): 407 to 612 s each on 16 vCPUs (AMD EPYC, Intel Xeon).", "melt and quench of the insulator on the channel with PET-MAD, 10 runs (295 atoms): 1,513 to 5,399 s each on 16 vCPUs (AMD EPYC).", "r²SCAN relaxation of the stack in our DFT code, 10 runs (385 atoms): 357 to 681 s each on 16 vCPUs (AMD EPYC, Intel Xeon)."]}